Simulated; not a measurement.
{"formula": "Fe2WO6", "space_group": "Pnnm", "property": "magnetic ground state among collinear orders", "method": {"name": "r²SCAN+U (U = 2.5 eV on Fe and 3 eV on W)", "program": "dft", "known_error": "On oxides and halides with a U in our tests, it told rightly whether a magnet has a net moment or is an antiferromagnet in 158 of 184, missed measured ordered moments by 0.3 μB on average, and gave an order to 10 of 11 that really have none. Its competing phases and elements may have used any of our builds. Put on one zero, their energies agreed within 0.13 meV per atom in nine of ten, but about one magnetic run in fifty ended in another state."}, "notes": ["The moments are spins alone, and a site's is that within a sphere whose radius is about 0.4 of its atom's shortest bond.", "The values with spin–orbit coupling rest on a further run, with no atom moved and the spins started along c. All the others leave it out.", "In our tests on oxides, the gap in r²SCAN with a U missed measured ones by 0.5 eV on average, and was about as often too wide as too narrow."], "caution": "Some of these results are doubtful; see the notes after them.", "values": {"magnetic_order": "antiferromagnetic", "kind_of_order_is_decided_in_this_method": true, "net_moment_μB_per_formula_unit": 0.0, "site_moments_μB": {"Fe": [3.92, -3.92]}, "with_spin_orbit": {"sizes_of_spin_moments_μB": {"Fe": 3.92}}, "without_it_on_the_same_k_points": {"sizes_of_spin_moments_μB": {"Fe": 3.92}}, "list_of_orders": [{"order": "the ground state's order (spins opposed in all of the Fe–Fe pairs at 3.24 Å, all at 3.63 Å and all at 5.26 Å)", "energy_meV_per_magnetic_atom": -114}, {"order": "spins opposed in none of the Fe–Fe pairs at 3.24 Å, all at 3.63 Å and none at 5.26 Å", "energy_meV_per_magnetic_atom": -103}, {"order": "spins opposed in all of the Fe–Fe pairs at 3.24 Å, half at 3.63 Å and none at 5.26 Å", "energy_meV_per_magnetic_atom": -66}, {"order": "spins opposed in all of the Fe–Fe pairs at 3.24 Å, half at 3.63 Å and all at 5.26 Å", "energy_meV_per_magnetic_atom": -65}, {"order": "parallel spins", "energy_meV_per_magnetic_atom": 0}]}, "structure": {"cell": {"a": 4.711, "b": 5.101, "c": 8.497}, "sites": [["Fe", "4e", 0, 0, 0.1923], ["W", "2c", 0, 0.5, 0], ["O", "4g", 0.1972, 0.1796, 0], ["O", "8h", 0.2298, 0.6577, 0.1639]], "relaxed_in": "r²SCAN+U (U = 2.5 eV on Fe and 3 eV on W)", "starting_structure": "a calculated one from the Alexandria database"}, "ground_state": {"method": "r²SCAN+U", "program": "dft", "energy_above_hull_meV_per_atom": 78}, "notes_on_the_results": {"notes": ["By their coarse meshes of k-points, the list's energies can be several meV off.", "Another structure of this formula, a measured one (COD 2310464) in space group Pbcn, lies 68 meV per atom below the crystal.", "Spins are opposed in all of the Fe–Fe pairs at 3.27 Å and in all at 3.61 Å. The spins form alternating (011) layers, 1.7 to 2.7 Å apart.", "This is the lowest state found from 16 collinear starts. The list's distances and energies, per Fe, are from rougher runs with fewer k-points, on the structure relaxed from parallel spins. With the two compared states relaxed and with the full k-points, this state lies 119 meV per Fe below parallel spins. The list leaves out further states, from −62 up."]}}